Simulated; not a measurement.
{"material": "amorphous SiO₂/largely crystalline HfO₂ with an oxide layer of 75% Gd and 25% In", "family": "dipole layers between amorphous silica and largely crystalline hafnia", "design": {"dopant": "Gd", "codopant": "In", "share": 25}, "added_cations_1e14_per_cm2": {"Gd": 5.44, "In": 1.81}, "method": "Learned potentials made this structure. NEP89 quenched the two films, and PET-MAD relaxed them, and then, with every mass set to 25 u, melted the middle of the stack at 5000 K, held it at 3200 K for 4.5 ps, cooled it to 1400 K in 9 ps and then to 100 K, and relaxed it. r²SCAN in VASP at 420 eV (PAW, Γ point, dipole correction) then relaxed it for up to 12 steps, towards 0.12 eV/Å. Atoms tagged 0 stayed where the potentials put them, and those tagged 2 moved as one body. A threshold shift is the vacuum step of a blank, which is the same stack with a layer of HfO₂, less this stack's. The learned potential is poor for open 4f shells, so it melted Y in place of Gd, and only the DFT relaxation tells the two apart. There Gd is trivalent, with its 4f electrons held in the core, so their levels are left out of the gap. Our DFT code has no PAW file of Eu, Gd or Yb with 4f in the core, so VASP calculated these cells. The undoped ones are our DFT code's.", "check_against_measurements": "This method missed its check: for six elements, differences between mean shifts were 0.32 V off, where 0.25 was allowed and predicting no change gives 0.44. That supports a large change's direction, and not its size. The other quantities are unchecked. Measured with Gd alone, in other stacks: about −0.35 V from a cap of unknown dose, though +0.11 V without the gate's silicon overlayer (Caraveo-Frescas et al., Applied Physics Letters, 2012). No measured shift was compared for In.", "limits": "There is no silicon channel, gate metal or fixed charge, and the layer was put at the interface by hand. The potentials have no explicit long-range electrostatics. PET-MAD's energies favour large dipoles more than r²SCAN's do, so it probably exaggerates differences between layers. The slab's free faces can set its gap. The melt's height is fixed by an assumed volume for each oxide, which the added thickness mostly repeats.", "note": "This is one small glass. Its step scatters from glass to glass by 0.6 to 1.2 V, depending on the layer, so only the mean of many is a prediction. A state's shares are of its weight inside VASP's PAW spheres, and another division would give other shares.", "zero_of_the_shifts": "The blank only adds HfO₂ to HfO₂, which should shift nothing, yet its vacuum step lies 0.26 ± 0.05 V from that of the stack with no layer, for an unknown cause. So the zero of these shifts is unsure by about that much, and those from the blank were mostly more negative than the measured ones.", "threshold_shift_of_all_cells_V": {"mean": -0.324, "standard_error": 0.075, "cells": 127, "mean_from_the_stack_with_no_layer": -0.064}, "r2SCAN": {"vacuum_step_hafnia_less_silica_eV": -2.405, "slab_gap_eV": 3.159, "highest_filled_state_shares": {"Si": 0.01, "O": 0.96, "Hf": 0.0, "Gd": 0.03, "In": 0.0}, "lowest_empty_state_shares": {"Si": 0.0, "O": 0.33, "Hf": 0.23, "Gd": 0.06, "In": 0.38}, "threshold_shift_V": 0.492, "largest_force_left_eV_per_angstrom": 0.531, "dopants": {"Gd": {"effective_coordination_number": 4.98, "oxygen_bond_angstrom": 2.273, "share_of_its_oxygens_on_Si": 0.64, "share_of_its_oxygens_on_Hf": 0.44}, "In": {"effective_coordination_number": 5.57, "oxygen_bond_angstrom": 2.185, "share_of_its_oxygens_on_Si": 0.42, "share_of_its_oxygens_on_Hf": 0.75}}, "Si_O_Si_bridges": 39, "oxygens_on_one_Si": 18, "O_O_bonds": 0}, "structure_from_the_learned_potentials": {"cell_angstrom": [10.5, 10.5, 29.0], "elements": "Si Si O O O O Si Si O Si Si Si O O Si O O O O O Si Si Si O Si Si O O Si Si O Si O O O O O Si Si O O O O O O O O O O O Si O Si O O O Si O O O Si O O O O O O O O Si Si O O O O O O O O Hf Hf O Hf Hf O O Hf O O Hf Hf O O O Hf O O O O O O O Hf O O Hf Hf Hf Hf O O Hf Hf O O O Hf Hf O O O O O O Hf O O Hf Hf O O O O Hf O O Hf O O O Hf O Hf O Gd O Gd O O O O O O O O Gd O Gd Gd In Gd In O O", "tags": "01010001011101111101010101100000111011110001101110110101101000011001101012222211222222211221121212121111111222211221222111212212121221111122111111111111111111111111", "positions_angstrom": [[0.085, 1.847, 6.162], [1.02, 8.11, 9.163], [5.733, 1.923, 8.825], [1.671, 3.801, 11.267], [9.48, 2.924, 5.531], [9.494, 8.159, 6.102], [8.336, 3.964, 6.158], [1.438, 10.206, 11.567], [6.788, 7.422, 5.873], [3.184, 4.272, 10.98], [6.834, 2.003, 10.022], [3.351, 2.427, 15.464], [6.843, 3.628, 5.584], [3.341, 5.84, 10.462], [4.578, 6.84, 10.776], [10.182, 7.087, 14.01], [4.313, 7.63, 12.203], [1.087, 1.176, 10.963], [8.656, 5.58, 6.054], [5.735, 5.088, 14.259], [0.212, 9.227, 6.454], [0.471, 2.713, 11.184], [4.4, 2.756, 8.43], [7.791, 5.155, 12.508], [8.275, 7.118, 6.534], [8.827, 6.991, 9.581], [1.156, 8.973, 10.53], [4.267, 8.167, 5.091], [3.259, 9.254, 5.841], [3.869, 7.798, 8.21], [1.657, 8.867, 5.73], [5.261, 3.991, 5.844], [3.229, 8.708, 14.223], [8.35, 5.486, 9.965], [1.881, 6.246, 15.269], [4.216, 2.88, 5.219], [0.57, 9.87, 12.918], [4.0, 9.158, 12.882], [7.195, 5.686, 13.933], [3.724, 3.321, 9.766], [1.594, 2.156, 5.613], [10.28, 0.24, 5.966], [2.362, 7.375, 8.638], [4.713, 7.927, 9.583], [3.033, 10.065, 11.931], [8.092, 7.309, 8.155], [8.259, 1.666, 9.32], [3.952, 4.341, 12.365], [6.822, 3.507, 10.651], [3.715, 9.208, 7.412], [7.207, 5.021, 10.98], [8.514, 7.983, 10.781], [5.203, 6.975, 5.77], [5.948, 6.02, 10.905], [8.313, 3.641, 7.739], [8.029, 10.21, 13.002], [6.663, 0.493, 12.797], [0.012, 2.103, 7.764], [10.438, 6.93, 9.329], [4.516, 6.73, 7.21], [3.172, 1.799, 5.89], [5.078, 5.465, 5.145], [3.427, 1.845, 7.501], [3.052, 0.498, 18.326], [10.119, 3.291, 9.912], [3.462, 0.288, 5.334], [4.916, 3.97, 7.457], [4.867, 2.397, 16.2], [6.481, 1.041, 11.272], [9.313, 2.744, 8.632], [0.43, 6.998, 15.394], [0.502, 9.185, 8.072], [0.618, 9.314, 19.08], [4.331, 4.263, 22.096], [1.855, 2.508, 23.854], [4.664, 6.013, 23.908], [9.913, 2.506, 23.908], [1.855, 6.01, 23.855], [5.841, 9.519, 19.951], [9.457, 5.822, 18.37], [3.221, 9.51, 22.381], [7.104, 9.511, 23.852], [5.809, 7.759, 23.482], [0.557, 4.255, 23.483], [4.331, 0.761, 22.097], [1.803, 7.76, 21.895], [0.556, 7.756, 23.482], [10.266, 6.055, 16.572], [6.788, 1.643, 13.984], [0.559, 0.756, 23.484], [8.472, 9.509, 22.381], [0.162, 4.048, 18.342], [3.228, 7.8, 18.311], [9.583, 0.757, 22.096], [3.956, 2.402, 18.255], [7.054, 7.756, 21.895], [5.11, 9.63, 16.527], [1.855, 9.508, 23.854], [8.377, 0.527, 18.101], [7.105, 6.011, 23.855], [10.488, 0.51, 16.495], [5.587, 1.108, 18.496], [6.918, 4.384, 19.802], [2.458, 2.467, 16.874], [7.815, 2.546, 20.186], [1.82, 7.82, 19.777], [1.67, 4.443, 19.709], [3.22, 6.012, 22.381], [5.806, 0.759, 23.483], [4.663, 9.509, 23.908], [7.101, 2.508, 23.853], [4.504, 9.516, 18.449], [9.509, 9.422, 17.354], [9.914, 6.007, 23.906], [1.804, 4.259, 21.898], [5.323, 3.957, 18.562], [8.47, 2.506, 22.382], [8.471, 6.007, 22.381], [4.661, 2.512, 23.909], [8.312, 9.48, 20.31], [2.838, 2.603, 20.042], [2.842, 4.703, 18.08], [9.581, 4.255, 22.097], [8.654, 7.706, 18.284], [3.221, 2.511, 22.381], [7.053, 0.758, 21.897], [0.172, 1.658, 19.166], [5.806, 4.26, 23.484], [9.756, 2.172, 17.383], [7.051, 4.26, 21.898], [8.305, 5.952, 20.242], [1.804, 0.761, 21.896], [9.582, 7.758, 22.094], [7.128, 7.815, 19.771], [5.774, 6.1, 19.976], [3.002, 5.993, 20.256], [7.194, 0.626, 19.748], [10.435, 3.136, 15.728], [4.332, 7.761, 22.094], [9.913, 9.506, 23.908], [1.604, 0.548, 19.731], [0.533, 6.226, 19.635], [4.44, 6.114, 18.45], [3.0, 9.444, 20.323], [9.082, 8.453, 12.759], [5.158, 6.061, 16.555], [8.849, 2.943, 14.182], [0.469, 8.49, 16.107], [7.943, 2.433, 16.365], [7.846, 4.672, 18.031], [2.978, 1.172, 14.599], [3.054, 3.918, 14.942], [10.069, 2.716, 12.503], [5.39, 9.976, 13.126], [5.864, 7.803, 18.173], [6.624, 0.705, 16.079], [8.081, 4.851, 15.011], [6.382, 4.166, 16.306], [1.592, 10.083, 14.871], [1.449, 4.43, 16.325], [3.705, 5.746, 13.923], [6.31, 7.912, 16.04], [7.179, 7.298, 14.161], [7.93, 9.308, 16.117]]}, "structure_after_r2SCAN": {"cell_angstrom": [10.5, 10.5, 29.0], "elements": "Si Si O O O O Si Si O Si Si Si O O Si O O O O O Si Si Si O Si Si O O Si Si O Si O O O O O Si Si O O O O O O O O O O O Si O Si O O O Si O O O Si O O O O O O O O Si Si O O O O O O O O Hf Hf O Hf Hf O O Hf O O Hf Hf O O O Hf O O O O O O O Hf O O Hf Hf Hf Hf O O Hf Hf O O O Hf Hf O O O O O O Hf O O Hf Hf O O O O Hf O O Hf O O O Hf O Hf O Gd O Gd O O O O O O O O Gd O Gd Gd In Gd In O O", "tags": "01010001011101111101010101100000111011110001101110110101101000011001101012222211222222211221121212121111111222211221222111212212121221111122111111111111111111111111", "positions_angstrom": [[0.085, 1.847, 6.162], [1.009, 8.093, 9.146], [5.733, 1.923, 8.825], [1.683, 3.79, 11.23], [9.48, 2.924, 5.531], [9.494, 8.159, 6.102], [8.336, 3.964, 6.158], [1.424, 10.172, 11.526], [6.788, 7.422, 5.873], [3.196, 4.265, 10.975], [6.864, 1.95, 9.982], [3.458, 2.24, 15.418], [6.843, 3.628, 5.584], [3.37, 5.835, 10.477], [4.632, 6.812, 10.76], [10.237, 7.119, 14.04], [4.424, 7.626, 12.18], [1.149, 1.14, 10.884], [8.656, 5.58, 6.054], [5.846, 4.926, 14.171], [0.212, 9.227, 6.454], [0.527, 2.666, 11.13], [4.4, 2.756, 8.43], [7.9, 5.06, 12.455], [8.275, 7.118, 6.534], [8.822, 6.972, 9.574], [1.128, 8.931, 10.526], [4.267, 8.167, 5.091], [3.259, 9.254, 5.841], [3.869, 7.798, 8.21], [1.657, 8.867, 5.73], [5.261, 3.991, 5.844], [3.28, 8.582, 14.208], [8.356, 5.453, 9.916], [1.917, 6.073, 15.207], [4.216, 2.88, 5.219], [0.51, 9.884, 12.869], [4.011, 9.106, 12.868], [7.283, 5.576, 13.873], [3.744, 3.318, 9.772], [1.594, 2.156, 5.613], [10.28, 0.24, 5.966], [2.362, 7.375, 8.638], [4.742, 7.906, 9.572], [3.0, 9.976, 11.937], [8.092, 7.309, 8.155], [8.282, 1.622, 9.28], [3.949, 4.31, 12.369], [6.865, 3.43, 10.662], [3.715, 9.208, 7.412], [7.248, 4.956, 10.946], [8.504, 7.939, 10.811], [5.203, 6.975, 5.77], [5.978, 5.95, 10.908], [8.313, 3.641, 7.739], [7.868, 10.215, 13.351], [6.6, 0.549, 12.783], [0.012, 2.103, 7.764], [10.428, 6.912, 9.308], [4.516, 6.73, 7.21], [3.172, 1.799, 5.89], [5.078, 5.465, 5.145], [3.427, 1.845, 7.501], [3.142, 0.254, 18.225], [10.106, 3.271, 9.927], [3.462, 0.288, 5.334], [4.916, 3.97, 7.457], [4.952, 2.074, 16.175], [6.596, 0.914, 11.216], [9.313, 2.744, 8.632], [0.5, 6.867, 15.404], [0.502, 9.185, 8.072], [0.737, 9.099, 19.037], [4.419, 4.042, 22.001], [1.942, 2.286, 23.759], [4.751, 5.791, 23.813], [10.001, 2.284, 23.813], [1.943, 5.789, 23.759], [5.971, 9.265, 19.864], [9.544, 5.59, 18.316], [3.308, 9.288, 22.286], [7.191, 9.29, 23.757], [5.896, 7.537, 23.387], [0.645, 4.034, 23.388], [4.419, 0.539, 22.002], [1.891, 7.539, 21.8], [0.644, 7.535, 23.387], [10.328, 5.86, 16.524], [6.707, 1.796, 13.835], [0.647, 0.535, 23.388], [8.559, 9.287, 22.286], [0.217, 3.821, 18.329], [3.366, 7.603, 18.262], [9.671, 0.536, 22.001], [4.063, 2.144, 18.184], [7.142, 7.535, 21.8], [5.324, 9.448, 16.5], [1.942, 9.287, 23.759], [8.458, 0.318, 18.033], [7.193, 5.79, 23.76], [10.518, 0.314, 16.418], [5.619, 0.897, 18.588], [6.999, 4.154, 19.702], [2.548, 2.268, 16.824], [7.914, 2.329, 20.109], [1.939, 7.606, 19.692], [1.762, 4.245, 19.621], [3.308, 5.791, 22.286], [5.894, 0.538, 23.388], [4.75, 9.288, 23.812], [7.189, 2.287, 23.758], [4.638, 9.324, 18.37], [9.643, 9.215, 17.391], [10.002, 5.785, 23.81], [1.891, 4.038, 21.803], [5.38, 3.746, 18.484], [8.558, 2.285, 22.287], [8.559, 5.786, 22.285], [4.748, 2.291, 23.814], [8.415, 9.264, 20.23], [2.91, 2.38, 19.948], [2.892, 4.558, 17.999], [9.669, 4.034, 22.002], [8.776, 7.483, 18.268], [3.309, 2.29, 22.286], [7.141, 0.537, 21.801], [0.278, 1.388, 19.043], [5.894, 4.039, 23.389], [9.822, 1.97, 17.311], [7.139, 4.039, 21.803], [8.403, 5.698, 20.167], [1.891, 0.54, 21.801], [9.67, 7.537, 21.998], [7.237, 7.584, 19.695], [5.883, 5.87, 19.895], [3.111, 5.782, 20.183], [7.291, 0.41, 19.671], [10.518, 2.979, 15.697], [4.42, 7.54, 21.999], [10.001, 9.285, 23.812], [1.727, 0.338, 19.645], [0.652, 6.026, 19.529], [4.533, 5.897, 18.383], [3.101, 9.236, 20.249], [9.044, 8.454, 12.812], [5.191, 5.876, 16.463], [8.924, 2.895, 14.102], [0.632, 8.297, 16.218], [8.044, 2.2, 16.239], [7.923, 4.444, 17.945], [2.999, 1.049, 14.506], [3.277, 3.782, 14.982], [10.17, 2.59, 12.472], [5.34, 10.027, 13.115], [5.973, 7.554, 18.121], [6.875, 0.389, 15.734], [8.171, 4.797, 14.991], [6.406, 3.914, 16.176], [1.586, 9.963, 14.827], [1.56, 4.243, 16.258], [3.814, 5.713, 13.957], [6.469, 7.666, 16.037], [7.206, 7.191, 14.062], [8.149, 8.989, 16.073]]}, "run_times": ["melt and quench of 2 cells with the learned potential PET-MAD, 64 runs (164 atoms): 2,525 to 8,018 s each on 4 vCPUs (AMD EPYC, Intel Xeon).", "r²SCAN relaxation in VASP, 128 runs (164 atoms): 1,011 to 12,956 s each on 16 vCPUs (AMD EPYC, Intel Xeon).", "HSE06 single point in VASP, 4 runs (164 atoms): 1,352 to 2,880 s each on 16 vCPUs (AMD EPYC)."]}